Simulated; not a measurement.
{"formula": "SrPt2ZnIn", "space_group": "I-4m2", "property": "electric field gradients and quadrupole couplings", "method": {"name": "r²SCAN", "program": "dft", "known_error": "These runs use's own PAW data, which differ from the ground state's."}, "notes": ["The gradients are for atoms at rest. Vzz is the tensor's principal value of largest size. A coupling is the size of eQVzz/h, for the isotope's tabulated quadrupole moment Q (Stone, IAEA, INDC(NDS)-0833, 2021).", "Spin–orbit coupling is left out, which can move the gradients at and beside Pt and In. In our tests it moved some heavy elements' by next to nothing, and Bi's in Bi₂Se₃ by over half.", "We haven't compared a gradient at Pt with measurement, so the known error doesn't cover it."], "caution": "Some of these results are doubtful; see the notes after them.", "structure": {"cell": {"a": 4.282, "c": 11.684}, "sites": [["Sr", "2a", 0, 0, 0], ["Pt", "4e", 0, 0, 0.3871], ["Zn", "2c", 0, 0.5, 0.25], ["In", "2d", 0, 0.5, 0.75]], "relaxed_in": "r²SCAN", "starting_structure": "a calculated one from the Alexandria database"}, "values": {"sites": {"Sr": {"Vzz_1e21_V_per_m2": 6.73, "asymmetry": 0.0, "isotope": "87Sr", "quadrupole_coupling_size_MHz": 49.6, "highest_NQR_line_MHz": 8.27}, "Pt": {"Vzz_1e21_V_per_m2": -19.0, "asymmetry": 0.25, "Vzz_axis": "along c (towards a neighbouring Pt)"}, "Zn": {"Vzz_1e21_V_per_m2": 0.81, "asymmetry": 0.0, "isotope": "67Zn", "quadrupole_coupling_size_MHz": 2.39, "highest_NQR_line_MHz": 0.716}, "In": {"Vzz_1e21_V_per_m2": -1.16, "asymmetry": 0.0, "isotope": "115In", "quadrupole_coupling_size_MHz": 21.7, "highest_NQR_line_MHz": 3.61}}}, "ground_state": {"method": "r²SCAN", "program": "dft", "energy_above_hull_meV_per_atom": 54, "magnetic_order": "none"}, "notes_on_the_results": {"notes": ["By Löwdin's projections in the DFT code, Pt's d orbitals hold 9.19 electrons, and dxy + dx²−y² − (dxz + dyz)/2 − dz² is +0.08, with z along the axis of Vzz. These counts move charge from anions to cations, so they compare only between sites with like neighbours, and to about 0.03 electron. A positive imbalance makes Vzz more positive, but uneven p orbitals, which aren't counted, often outweigh it.", "The gradient at Pt is what is left of large parts that cancel.", "At Sr, Zn and In, a coarser mesh of k-points may change the gradient by up to a quarter, or by 0.04 × 10²¹ V/m² where it is small."]}, "run_times": {"this_property": ["r²SCAN single point with electric field gradients (5 atoms, 4,000 k-points): 98 s on 4 vCPUs (Intel Xeon).", "r²SCAN single point with electric field gradients on a coarser k-mesh as a check (5 atoms, 1,728 k-points): 34 s on 4 vCPUs (Intel Xeon).", "r²SCAN single point (5 atoms, 864 k-points): 24 s on 4 vCPUs (AMD EPYC).", "Together these used 10 vCPU-minutes."]}}